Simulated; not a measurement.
{"formula": "Pt8Al", "space_group": "I4/mmm", "property": "Bader charges", "method": {"name": "r²SCAN, with Bader's analysis of the density", "program": "our DFT code", "known_error": "In our tests on over 100 crystals, our DFT code's and VASP's mean charges of an element differed by 0.01 e in the median, and by about 0.3 e at most, in perchlorates, where our DFT code's match a calculation with all the electrons."}, "notes": ["Sites are numbered by element in the order of the structure's list, and are given only where an element's atoms differ by 0.05 e or more.", "A Bader charge is not an oxidation state: in a salt it's usually smaller, and in an alloy it also counts how the atoms share the space.", "Our own script averages the atoms' charges, and gives any maximum of the density on a bond between two like atoms of a non-metal or metalloid to those atoms.", "Electrons between the atoms, as in an electride, count as an atom's unless the density has a maximum there.", "The values leave out spin–orbit coupling."], "values": {"mean_charges_e": {"Pt": -0.28, "Al": 2.26}, "charges_of_unlike_sites_e": {"Pt1": -0.35, "Pt2": -0.22}, "mean_basin_volumes_Å3": {"Pt": 16.3, "Al": 4.7}}, "structure": {"cell": {"a": 8.32, "c": 3.908}, "sites": [["Pt", "8h", 0.3378, 0.3378, 0], ["Pt", "8i", 0.3287, 0, 0], ["Al", "2a", 0, 0, 0]], "relaxed_in": "r²SCAN", "starting_structure": "a calculated one from the Open Quantum Materials Database"}, "ground_state": {"method": "r²SCAN", "program": "our DFT code", "energy_above_hull_meV_per_atom": 0, "magnetic_order": "none"}, "run_times": {"this_property": ["Our DFT code, r²SCAN single point with Bader charges (9 atoms, 648 k-points): 15 s on 4 vCPUs (AMD EPYC)."]}}